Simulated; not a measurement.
{"formula": "BeSe", "space_group": "P-3m1", "property": "relaxed structure and formation energy", "method": {"name": "r²SCAN+rVV10", "program": "dft", "known_error": "On layered crystals in our tests, it missed measured formation enthalpies by 0.08 eV per atom and volumes by 1.9% on average. Its competing phases and elements may have used any of our builds. Put on one zero, their energies agreed within 0.13 meV per atom in nine of ten, but about one magnetic run in fifty ended in another state."}, "notes": ["A learned potential took the relaxation's first steps, and DFT finished it. No distortion of lower symmetry was looked for, except any that an order of spins or orbitals brings, so the crystal may be unstable against one.", "The hull is built from a list of measured and predicted phases of these elements, in the same method. Most of those were relaxed by a learned potential and then loosely by DFT, which in a few left the potential's cell as it was.", "The formation energy is relative to hcp Be and trigonal Se.", "The list of phases keeps few compounds that are far from stable, so others may well be bound, and the lowest mixture would then be lower.", "The gap in r²SCAN+rVV10 is typically 20 to 30% too narrow, by our tests."], "values": {"formation_energy_eV_per_atom": -0.833, "energy_above_hull_meV_per_atom": 110, "cohesive_energy_eV_per_atom": 4.13, "band_gap_eV": 3.4, "gap_is_direct": false, "least_direct_gap_eV": 4.73, "density_g_per_cm3": 3.96, "volume_Å3_per_atom": 18.44, "magnetic_order": "none", "dimensions_of_bonding": 2, "is_polar": false, "nearest_neighbours_Å": {"Be–Se": 2.22}, "neighbours": {"Be": "4 Se (3 at 2.22 and 1 at 2.31 Å) [BeSe₄ tetrahedron]", "Se": "4 Be (3 at 2.22 and 1 at 2.31 Å)"}, "shortest_distances_of_other_pairs_Å": {"Be–Be": 2.64}, "lowest_mixture_of_other_formulas": [{"formula": "Be", "share_of_atoms": 0.5}, {"formula": "Se", "share_of_atoms": 0.5}], "energy_above_that_mixture_meV_per_atom": -833}, "measured": ["Measured on BeSe (F-43m): band gap 4.2 eV.", "Measured on BeSe (adamantine, F-43m): band gap 4.3 eV (300 K).", "Measured on BeSe (F-43m): cohesive energy 725 kJ/mol (heats of formation).", "Measured on BeSe (sphalerite, F-43m): density 4.315 g/cm³.", "Measured on BeSe (zincblende, F-43m): smallest direct gap 5.5 eV (direct gap at zone centre)."], "structure": {"cell": {"a": 3.644, "c": 6.414}, "sites": [["Be", "2d", "1/3", "2/3", 0.124], ["Se", "2d", "1/3", "2/3", 0.7634]], "relaxed_in": "r²SCAN+rVV10", "before_relaxation": {"source": "a calculated one from the Alexandria database", "space_group": "C2/m", "cell": {"a": 6.339, "b": 3.66, "c": 7.294, "beta": 91.54}, "sites": [["Be", "4i", 0.1634, 0, 0.3928], ["Se", "4i", 0.1731, 0, 0.7101]]}}, "notes_on_the_results": {"notes": ["The crystal's relaxation began in space group C2/m with 4 atoms in the primitive cell, and ended within 0.03 Å of the higher symmetry of space group P-3m1.", "Through its 4 Se, Be shares edges with 3 Be, and corners with 6 Be (Be–Se–Be 110°).", "The strongest bonds, judged by their lengths, form layers, and the shortest contact between those is Se–Se at 3.98 Å.", "The crystal lies 110 meV per atom above another structure of this formula, one from the Materials Project in space group F-43m. That structure has a formation energy of −0.943 eV per atom and 17.1 Å³ per atom, and is listed with 2 atoms in its primitive cell. On its own mesh of k-points, that structure's gap is 3.0 eV in r²SCAN+rVV10. The Materials Project or the COD lists a sample in that space group.", "No moments survive from a start with parallel spins.", "The band gap is indirect, from Γ to L. The least direct gap lies at Γ."]}, "run_times": {"relaxation_and_ground_state": ["The learned potential PET-MAD, first guess at the structure, which DFT may not use (4 atoms): 12 s on 4 vCPUs (AMD EPYC).", "r²SCAN+rVV10 single point (4 atoms, 120 k-points, spin-polarised): 9 s on 4 vCPUs (AMD EPYC).", "r²SCAN+rVV10 relaxation, 2 runs (4 atoms, 120 k-points): 8 s (4 steps) and 12 s (8 steps) on 4 vCPUs (AMD EPYC).", "r²SCAN+rVV10 relaxation (4 atoms, 500 k-points, 2 steps): 5 s on 16 vCPUs (AMD EPYC).", "r²SCAN+rVV10 single point with band energies, 3 runs (4 atoms, 120 k-points): from 5 s (bands at 22 k-points) to 8 s (bands at 232 k-points) on 4 vCPUs (AMD EPYC), summing to 19 s.", "Together these used 5.3 vCPU-minutes."]}}